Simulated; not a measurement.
{"formula": "Ag3Au12Al", "space_group": "P4/mmm", "property": "orbital make-up of the electronic states", "method": {"name": "r²SCAN, with Löwdin's projections of the states", "program": "our DFT code", "known_error": "In our tests on 61 crystals, our DFT code and VASP agreed within 0.05 eV on a centre and 1 point on a share nine times in ten, but another choice of orbitals often changes a share by 10 to 60% of itself, and typically moves a centre by 0.1 eV, or by 0.3 for an early metal's d and 0.7 for a metal's p."}, "notes": ["Our DFT code projects the states on free atoms' orbitals, made orthogonal by Löwdin's method, and our own script averages over energy, so counts and shares are approximate.", "A shell's centre is the mean energy of the middle 80% of its filled states, over all its element's atoms, and its marks are the means around their 10% and 90% points. Its count includes its share of the bonds, so a formally empty shell has one too.", "Energies are from the Fermi level, and states are counted down to −12 eV, or −17 for Al 3p. A shell may have gaps between its marks, so its centre is a mean and needn't be a level. Weight in a distant band can pull a mark far out, and the centre too.", "Densities of states are of both spins, and are converged to about 5%, except beside narrow peaks and in dips. Those at the Fermi level are averaged over about 0.1 eV, so beside a steep edge they take in its tail.", "These states are calculated without spin–orbit coupling, which would split Au 5d."], "caution": "Some of these results are doubtful; see the notes after them.", "values": {"filled_shells": {"Ag 4d": {"electrons_per_atom": 9.9, "centre_eV": -4.56, "lower_mark_eV": -6.3, "upper_mark_eV": -2.8}, "Au 5d": {"electrons_per_atom": 9.7, "centre_eV": -4.53, "lower_mark_eV": -6.5, "upper_mark_eV": -2.6}, "Al 3p": {"electrons_per_atom": 2.5, "centre_eV": -4.66, "lower_mark_eV": -8.1, "upper_mark_eV": -0.6}}, "states_at_the_fermi_level_per_eV_per_atom": 0.29, "mean_states_per_eV_per_atom_in_ranges_from_the_fermi_level": {"−1.5 to 0 eV": 0.26, "−0.3 to 0 eV": 0.3, "0 to 0.3 eV": 0.3, "0 to 1.5 eV": 0.27}, "shares_at_the_fermi_level_percent": {"Au 5d": 26, "Al 3p": 10, "Ag 4d": 2, "the rest": 62}, "states_at_the_fermi_level_per_eV_per_atom_of_its_element": {"Ag 4d": 0.037, "Au 5d": 0.1, "Al 3p": 0.45}}, "structure": {"cell": {"a": 4.113, "c": 16.315}, "sites": [["Ag", "1a", 0, 0, 0], ["Ag", "2g", 0, 0, 0.2515], ["Au", "1c", 0.5, 0.5, 0], ["Au", "1d", 0.5, 0.5, 0.5], ["Au", "2h", 0.5, 0.5, 0.2522], ["Au", "4i", 0, 0.5, 0.1259], ["Au", "4i", 0, 0.5, 0.38], ["Al", "1b", 0, 0, 0.5]], "relaxed_in": "r²SCAN", "starting_structure": "a calculated one from the Alexandria database"}, "ground_state": {"method": "r²SCAN", "program": "our DFT code", "energy_above_hull_meV_per_atom": 19, "magnetic_order": "none"}, "notes_on_the_results": {"notes": ["Within 1.5 eV of the Fermi level the density of states, per eV and atom and averaged over about 0.1 eV, is highest (0.32) at −1.15 eV. Within 1.5 eV of the Fermi level it is lowest (0.21) at −0.65 eV.", "The rest of the states lies in shells that aren't named, such as most elements' outer s, or in no orbital, as between the atoms. At the Fermi level it is so large that the named shells are a poor description. Most metals' empty p shells aren't projected on, so their neighbours' counts and shares take in part of that weight."]}, "run_times": {"this_property": ["Our DFT code, r²SCAN single point with density of states (16 atoms, 243 k-points, 1,024-point k-mesh for the density of states): 39 s on 16 vCPUs (Intel Xeon)."]}}